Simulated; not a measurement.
{"formula": "ErMoO4Cl", "space_group": "C2/m", "property": "band gap", "method": {"name": "HSE06, without phonons or spin–orbit coupling", "program": "our DFT code", "known_error": "In our tests on 25 oxides of early transition metals to which it gave 2 to 4 eV, HSE06 missed the measured gap, mostly an edge of absorption, by 0.4 eV on average, and was usually too wide."}, "notes": ["HSE06's band edges were sought on its k-mesh, at points where the ground state's bands lie at or near their edges, and where its own levels pointed to a narrower gap. So a place that symmetry doesn't fix is usually taken from those bands, and is only rough.", "Real 4f levels can lie within the gap, and absorb light below it.", "Coordinates of k are in the reciprocal axes of the conventional cell.", "The remaining notes are on the crystal's structure and ground state.", "Er is calculated as trivalent, with its 4f electrons held in the core, so their moment and levels are left out. Its PAW file is pslibrary's, regenerated with an added f projector that was set by agreement with VASP."], "structure": {"cell": {"a": 10.157, "b": 7.162, "c": 6.785, "beta": 107.41}, "sites": [["Er", "4i", 0.2229, 0, 0.1105], ["Mo", "4i", 0.3626, 0, 0.7314], ["O", "4i", 0.2954, 0, 0.4636], ["O", "4i", 0.4569, 0, 0.1989], ["O", "8j", 0.2006, 0.309, 0.1534], ["Cl", "4i", 0.0093, 0, 0.7645]], "relaxed_in": "r²SCAN", "starting_structure": "a calculated one from the Materials Project"}, "values": {"band_gap_eV": 3.76, "gap_type": "indirect", "valence_top_at": "zone-boundary point k = (0.5, 0.5, 0)", "conduction_bottom_at": "zone-boundary point k = (0, 0, 0.5)", "least_direct_gap_eV": 4.13, "least_direct_gap_at": "near k = (0.05, 0.05, 0.1)"}, "ground_state": {"method": "r²SCAN", "program": "our DFT code", "energy_above_hull_meV_per_atom": 0, "band_gap_eV": 2.91, "magnetic_order_without_4f_moments": "none"}, "run_times": {"this_property": ["Our DFT code, HSE06 single point with band energies (14 atoms, 48 k-points, bands at 5 k-points): 3.0 min on 16 vCPUs (Intel Xeon)."]}}